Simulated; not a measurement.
{"material": "amorphous Al₂O₃", "defect": "S in place of Al", "method": "These results are calculated by density functional theory, in the hybrid HSE06 unless a key names another functional. The film is modelled by 6 periodic cells, with no surface, which were chosen from 8 for a low energy and a wide gap. First the learned potential PET-MAD-S 1.6 quenched them from the melt at about 60 K/ps, with springs to keep hot anions from pairing. r²SCAN then aged each by keeping whichever of over 100 local disturbances lowered it, and r²SCAN+rVV10 relaxed it to zero stress. Plain r²SCAN then relaxed its atoms once more. Each site is a random Al atom of a cell. The film only relaxes about the defect, and isn't melted or annealed with it, so an impurity that was there during growth may be bonded otherwise. Our plane-wave PAW DFT code relaxed each charge at fixed volume and spin, first in r²SCAN (500 eV) from distorted starts and from the neighbouring charges' structures, and then in HSE06 (450 eV) from the best of those, at the k-point (¼, ¼, ¼), with Γ too for the band edges. Spin–orbit coupling and zero-point motion are left out. Charged cells have Kumagai and Oba's correction, and vertical levels that of Gake et al., both in our own code, with the film's dielectric constants from perturbation theory in r²SCAN, at Γ in one to three of its cells.", "known_error": "In our tests, mostly on vacancies, H and main-group guests in oxides and nitrides, a site's thermodynamic level in HSE06 moved by 0.05 eV in VASP at the same structures (root mean square), by 0.2 in a cell four times as large, and by 0.2 with 60% more starts, which moved a mean of six sites by 0.1. Most hardly moved, and a few by 1 eV or more. Those starts moved HSE06's vertical levels by 0.4 eV, and formation energies in both HSE06 and r²SCAN by 0.2, apart from two sites in Si₃N₄. Where we compared them, HSE06's gaps of such cells lay from about 1.5 eV under measured ones (SiO₂ and AlN) to about 1 over (Nb₂O₅), so whether a level near an edge is in a real film's gap isn't settled.", "check_against_measurements": "In HSE06, eleven vertical levels in amorphous oxides were 0.9 eV from measured absorption, photoemission and detrapping energies (root mean square), which misses our bar of 0.6, though an absorption also has the attraction that these leave out. The error in a change was 1.2 eV, against 2.1 for predicting none. HSE06's thermodynamic levels in two silicate glasses failed against redox potentials in melts: under 80% of pairs were in order, and changes were worse than predicting none. A melt compensates each charge and these cells don't, and the errors follow the defect's charge, by about 1 eV for each unit.", "definitions": "A level is the Fermi level at which two relaxed charges are equal in energy, whatever barrier lies between them. A vertical level keeps the atoms of its first charge, and has no attraction between electron and hole. Each method's edges are its own highest filled and lowest empty levels of the same cell with nothing added. They can be tail states, and they and the film's own traps can lie on the miscoordinated atoms that a fast quench leaves. U is the level at which a charge gains an electron less that at which it loses one. It is given only at sites where every carrier is on or beside the defect, and the spin on the S changes in both steps with no bond between anions made or broken, so its mean needn't be the difference of the mean levels. A carrier counts as spread if under about half of it lies in a sphere of 15 atoms' volume. So small a cell can't hold a shallow, hydrogen-like state. A state with no unpaired electron is spin-restricted. Each method has its own state of each charge, which is the lowest that it found, except that one with a spread carrier has to be 0.7 eV lower to count, and one with a carrier trapped elsewhere 0.5 eV. Charges that weren't tried can be lower, as the film itself can trap further carriers. A bond is any contact within 0.45 Å of the covalent radii's sum that no third atom bridges at over 80°. Formation energies have the Fermi level at the method's own valence edge, and exchange atoms with orthorhombic S₈ and fcc Al. They leave out what the glass itself gained, where undoing the defect shows a gain. If the S held all the change, its formal valence would be the charge plus 3. An atom's spin or share is that in its Voronoi cell.", "charges_tried": ["+3", "+2", "+1", "0"], "site": "4 of 6", "place_angstrom": [8.47, 6.77, 2.45], "bonds_of_the_Al_that_was_there_in_r2scan": "O at 1.76, O at 1.77, O at 1.77, O at 1.81 Å", "the_host_cells_atoms_by_number_of_bonds_in_r2scan": {"Al": {"4": 21, "5": 19, "6": 4}, "O": {"2": 3, "3": 55, "4": 8}}, "structure_before_relaxing_made_from_the_r2scan_host": {"lattice_angstrom": [[10.424, -0.027, -0.093], [-0.027, 10.313, 0.183], [-0.093, 0.183, 10.787]], "positions_angstrom": {"Al1": [9.85, 7.89, 7.23], "Al2": [8.38, 10.27, 3.46], "Al3": [8.18, 6.14, 5.24], "Al4": [0.93, 5.05, 7.98], "Al5": [5.69, 5.9, 3.45], "Al6": [1.79, 2.8, 6.66], "Al7": [2.08, 7.62, 9.2], "Al8": [0.08, 8.21, 1.06], "Al9": [9.79, 3.28, 1.02], "Al10": [8.71, 2.98, 4.95], "Al11": [10.12, 2.55, 9.22], "Al12": [10.08, 0.54, 0.66], "Al13": [3.24, 4.98, 10.33], "Al14": [7.33, 9.26, 1.21], "Al15": [2.07, 2.69, 1.3], "Al16": [3.7, 8.1, 3.71], "Al17": [0.57, 10.31, 8.27], "Al18": [4.55, 8.71, 7.82], "Al19": [1.11, 3.77, 4.0], "Al20": [7.0, 4.53, 1.14], "Al21": [7.27, 2.22, 7.83], "Al22": [0.56, 6.94, 4.16], "Al23": [3.09, 0.66, 7.78], "Al24": [1.94, 8.87, 6.0], "Al25": [5.42, 0.74, 9.89], "Al26": [2.8, 9.81, 0.2], "Al27": [8.32, 0.25, 6.35], "Al28": [4.83, 7.76, 10.85], "Al29": [5.78, 5.76, 9.36], "Al30": [1.36, 9.85, 2.83], "Al31": [8.49, 5.01, 8.98], "Al32": [4.83, 2.98, 2.82], "Al33": [5.96, 4.3, 5.68], "Al34": [7.58, 2.14, 2.01], "Al35": [8.29, 9.9, 9.42], "Al36": [4.92, 10.07, 2.38], "Al37": [0.58, 5.84, 0.12], "Al38": [6.44, 8.54, 5.09], "Al39": [7.16, 7.53, 7.83], "Al40": [3.32, 6.19, 6.44], "Al41": [2.79, 5.4, 2.52], "Al42": [4.75, 3.17, 8.2], "Al43": [2.83, 1.24, 3.98], "O44": [5.56, 4.17, 3.92], "O45": [1.97, 10.01, 4.57], "O46": [4.52, 1.31, 3.33], "O47": [7.72, 4.46, 5.35], "O48": [6.88, 5.97, 2.14], "O49": [10.33, 3.52, 5.09], "O50": [4.58, 10.24, 8.76], "O51": [5.96, 8.41, 6.79], "O52": [3.22, 9.2, 2.4], "O53": [8.24, 1.85, 3.64], "O54": [3.39, 2.39, 7.51], "O55": [9.81, 0.73, 9.14], "O56": [4.82, 5.53, 5.99], "O57": [9.09, 9.28, 0.43], "O58": [5.7, 8.5, 1.32], "O59": [8.51, 8.28, 8.72], "O60": [3.24, 8.37, 10.4], "O61": [0.69, 3.5, 2.28], "O62": [7.19, 5.14, 10.3], "O63": [3.4, 7.29, 7.88], "O64": [0.7, 7.7, 10.39], "O65": [2.95, 3.34, 10.73], "O66": [8.33, 1.98, 6.3], "O67": [3.35, 9.64, 6.79], "O68": [8.52, 3.22, 8.68], "O69": [0.81, 8.07, 2.81], "O70": [9.85, 5.92, 7.98], "O71": [3.28, 3.71, 2.51], "O72": [7.43, 0.41, 7.87], "O73": [9.67, 6.57, 1.18], "O74": [8.33, 7.39, 6.39], "O75": [7.07, 5.76, 8.03], "O76": [0.75, 3.31, 8.11], "O77": [4.43, 4.73, 8.86], "O78": [4.77, 5.8, 0.14], "O79": [2.07, 4.93, 6.65], "O80": [6.86, 10.19, 10.44], "O81": [9.73, 9.74, 6.96], "O82": [2.08, 0.24, 9.22], "O83": [9.32, 6.28, 3.92], "O84": [8.41, 3.87, 1.92], "O85": [2.13, 5.55, 0.95], "O86": [8.74, 1.76, 0.73], "O87": [8.11, 8.49, 2.66], "O88": [1.13, 9.77, 0.95], "O89": [5.97, 3.09, 6.9], "O90": [7.7, 9.79, 5.05], "O91": [1.84, 5.76, 9.33], "O92": [1.09, 8.53, 7.98], "O93": [2.3, 2.68, 4.87], "O94": [6.9, 0.36, 2.12], "O95": [0.58, 2.12, 0.19], "O96": [2.08, 1.26, 2.37], "O97": [9.89, 4.59, 10.34], "O98": [0.5, 7.74, 5.73], "O99": [5.18, 9.02, 3.98], "O100": [2.96, 7.53, 5.2], "O101": [1.43, 1.04, 6.93], "O102": [5.89, 2.27, 9.2], "O103": [5.72, 7.63, 9.23], "O104": [1.58, 5.5, 3.81], "O105": [10.02, 0.15, 2.51], "O106": [4.37, 0.39, 0.47], "O107": [6.69, 6.85, 4.54], "O108": [6.06, 3.04, 1.57], "O109": [4.11, 6.49, 2.99], "S110": [8.47, 6.77, 2.45]}}, "gap_in_hse06_ev": 5.44, "gap_in_r2scan_ev": 4.34, "levels": [{"charges": "+3/+2", "above_valence_edge_in_hse06_ev": 2.57, "below_conduction_edge_in_hse06_ev": 2.87, "above_valence_edge_in_r2scan_ev": 1.46}, {"charges": "+2/+1", "above_valence_edge_in_hse06_ev": 0.69, "below_conduction_edge_in_hse06_ev": 4.75, "above_valence_edge_in_r2scan_ev": -0.06}, {"charges": "+1/0", "above_valence_edge_in_hse06_ev": 3.29, "below_conduction_edge_in_hse06_ev": 2.14, "above_valence_edge_in_r2scan_ev": 2.27}, {"charges": "+3/+1", "above_valence_edge_in_hse06_ev": 1.63, "below_conduction_edge_in_hse06_ev": 3.81, "above_valence_edge_in_r2scan_ev": 0.7}], "vertical_levels": [{"from_charge": "+2", "to_charge": "+1", "above_valence_edge_in_hse06_ev": 2.53, "below_conduction_edge_in_hse06_ev": 2.9}, {"from_charge": "+1", "to_charge": "+2", "above_valence_edge_in_hse06_ev": -0.72, "below_conduction_edge_in_hse06_ev": 6.15, "notes_on_hse06": ["Here it lies within the valence band."]}, {"from_charge": "0", "to_charge": "+1", "above_valence_edge_in_hse06_ev": 0.51, "below_conduction_edge_in_hse06_ev": 4.93}], "u_by_charge_in_hse06_ev": {"+2": -1.89, "+1": 2.61}, "states_in_hse06": [{"charge": "+3", "unpaired_electrons": 0, "lowest_of_the_charges_tried_at_fermi_levels": "below 1.63 eV", "formation_energy_in_r2scan_ev": 4.91, "correction_included_in_hse06_ev": 1.69, "bonds_of_the_added_S": "O at 1.47, O at 1.47, O at 1.48, O at 1.49 Å", "unpaired_electrons_tried_in_either_method": [0], "starts": {"HSE06": 1, "r²SCAN": 11}, "largest_force_ev_per_angstrom": 0.014, "relaxed_positions_of_atoms_that_moved_over_0.15_angstrom": {"Al2": [8.36, 10.71, 3.55], "Al3": [7.57, 6.09, 5.97], "Al5": [5.36, 5.81, 4.05], "Al10": [8.67, 3.13, 4.98], "Al11": [10.2, 2.45, 9.14], "Al13": [3.43, 4.92, 10.37], "Al20": [6.79, 4.71, 0.93], "Al26": [2.82, 9.68, 0.31], "Al29": [5.88, 5.82, 9.16], "Al31": [8.7, 5.0, 9.03], "Al32": [4.75, 2.95, 2.69], "Al33": [5.84, 3.93, 5.61], "Al34": [7.52, 2.34, 1.89], "Al37": [0.95, 5.7, -0.1], "Al39": [7.18, 7.79, 7.91], "O44": [5.52, 4.02, 3.87], "O47": [7.54, 4.46, 5.41], "O48": [7.05, 6.09, 2.25], "O49": [10.24, 3.76, 5.0], "O51": [5.99, 8.57, 6.79], "O53": [8.14, 2.15, 3.58], "O56": [4.79, 5.37, 5.76], "O60": [3.31, 8.23, 10.45], "O62": [7.28, 5.27, 10.09], "O64": [0.68, 7.58, 10.49], "O73": [9.17, 6.74, 1.28], "O74": [8.31, 7.58, 6.37], "O75": [7.0, 5.93, 7.71], "O78": [5.1, 5.7, 0.23], "O82": [2.11, 0.03, 9.26], "O83": [9.07, 6.32, 3.65], "O84": [8.26, 3.99, 1.62], "O85": [2.38, 5.55, 0.87], "O87": [7.98, 8.24, 2.71], "O97": [9.97, 4.74, 10.38], "O107": [6.55, 6.89, 4.72], "O108": [5.96, 3.14, 1.43], "S110": [8.32, 6.83, 2.48]}}, {"charge": "+2", "unpaired_electrons": 1, "carriers": "on or beside the defect", "formation_energy_in_r2scan_ev": 6.37, "correction_included_in_hse06_ev": 0.8, "bonds_of_the_added_S": "O at 1.49, O at 1.50, O at 1.58 Å", "atoms_with_most_spin": [{"atom": "O48", "spin": 0.53, "from_the_added_atom_angstrom": 2.2, "bonds": "Al at 1.75, Al at 1.83 Å"}, {"atom": "S110", "spin": 0.24}], "unpaired_electrons_tried_in_either_method": [1], "starts": {"HSE06": 1, "r²SCAN": 21}, "largest_force_ev_per_angstrom": 0.028, "relaxed_positions_of_atoms_that_moved_over_0.15_angstrom": {"Al2": [8.43, 10.57, 3.58], "Al5": [5.52, 5.86, 3.72], "Al22": [0.83, 7.04, 4.26], "Al37": [0.82, 5.67, -0.11], "O48": [6.46, 5.9, 2.15], "O49": [10.26, 3.67, 5.07], "O53": [8.22, 2.0, 3.65], "O56": [4.82, 5.64, 5.68], "O64": [0.66, 7.56, 10.5], "O73": [9.47, 6.63, 1.44], "O83": [9.33, 6.47, 3.89], "O87": [8.11, 8.18, 2.64], "O94": [7.04, 0.29, 2.19], "O100": [2.77, 7.54, 5.08]}}, {"charge": "+1", "unpaired_electrons": 0, "carriers": "on or beside the defect", "lowest_of_the_charges_tried_at_fermi_levels": "above 1.63 eV and below 3.29 eV", "formation_energy_in_r2scan_ev": 6.31, "correction_included_in_hse06_ev": 0.19, "bonds_of_the_added_S": "O at 1.52, O at 1.52, O at 1.63 Å", "unpaired_electrons_tried_in_either_method": [0, 2], "starts": {"HSE06": 1, "r²SCAN": 19}, "largest_force_ev_per_angstrom": 0.027, "relaxed_positions_of_atoms_that_moved_over_0.15_angstrom": {"Al2": [8.45, 10.53, 3.58], "Al5": [5.53, 5.86, 3.52], "Al22": [0.84, 7.04, 4.28], "Al37": [0.74, 5.71, -0.07], "O48": [6.18, 5.78, 1.96], "O56": [4.82, 5.66, 5.84], "O73": [9.71, 6.61, 1.44], "O78": [4.63, 5.85, -0.07], "O83": [9.42, 6.49, 3.9], "O87": [8.21, 8.1, 2.54], "O94": [7.08, 0.24, 2.2], "O100": [2.76, 7.54, 5.14], "O109": [3.95, 6.53, 3.07], "S110": [8.61, 6.64, 2.5]}}, {"charge": "0", "unpaired_electrons": 1, "carriers": "on or beside the defect", "lowest_of_the_charges_tried_at_fermi_levels": "above 3.29 eV", "formation_energy_in_r2scan_ev": 8.58, "bonds_of_the_added_S": "O at 1.53, O at 1.58 Å", "atoms_with_most_spin": [{"atom": "S110", "spin": 0.61}, {"atom": "O87", "spin": 0.12, "from_the_added_atom_angstrom": 1.5, "bonds": "S at 1.53, Al at 1.85 Å"}, {"atom": "O73", "spin": 0.11, "from_the_added_atom_angstrom": 1.6, "bonds": "S at 1.58, Al at 1.84, Al at 2.02 Å"}], "unpaired_electrons_tried_in_either_method": [1], "starts": {"HSE06": 1, "r²SCAN": 14}, "largest_force_ev_per_angstrom": 0.017, "relaxed_positions_of_atoms_that_moved_over_0.15_angstrom": {"Al2": [8.49, 10.56, 3.61], "Al5": [5.5, 5.78, 3.66], "Al20": [6.82, 4.45, 1.13], "Al37": [0.69, 5.8, -0.03], "O44": [5.51, 3.97, 4.07], "O48": [6.15, 5.64, 2.1], "O49": [10.42, 3.4, 5.22], "O53": [8.31, 2.0, 3.67], "O56": [4.85, 5.6, 5.81], "O73": [9.84, 6.57, 1.23], "O78": [4.65, 5.88, -0.03], "O83": [9.47, 6.12, 4.01], "O87": [8.14, 7.96, 2.33], "O94": [7.15, 0.25, 2.22], "O108": [6.05, 2.85, 1.56], "O109": [3.97, 6.5, 3.1], "S110": [8.4, 6.53, 1.87]}}]}